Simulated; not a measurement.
{"formula": "BiNi9TeS8", "space_group": "P4/mmm", "property": "vacancy", "of": {"defect": "S vacancy", "charge": 0}, "method": {"name": "r²SCAN supercell, relaxed in a fixed cell", "program": "dft", "known_error": "In 25 pure metals the vacancy's energy was 0.3 eV from the measured one on average and up to 1.1 eV off; no alloy or metallic compound was checked, and of magnetic compounds only two oxides, whose O vacancies were 0.3 and 0.9 eV too high."}, "notes": ["An element's sites are numbered in the order in which the structure lists them.", "The values leave out spin–orbit coupling."], "caution": "The crystal's structure or ground state is in some doubt; see the notes after the results.", "structure": {"cell": {"a": 7.277, "c": 5.411}, "sites": [["Bi", "1a", 0, 0, 0], ["Ni", "1b", 0, 0, 0.5], ["Ni", "8t", 0.1779, 0.5, 0.2506], ["Te", "1d", 0.5, 0.5, 0.5], ["S", "4j", 0.2711, 0.2711, 0], ["S", "4m", 0.3136, 0, 0.5]], "relaxed_in": "r²SCAN", "starting_structure": "a calculated one from the Materials Project"}, "values": {"formation_energy_with_its_atom_put_in_its_element_eV": null, "element_as": null, "change_of_net_moment_muB": null}, "ground_state": {"method": "r²SCAN", "program": "dft", "energy_above_hull_meV_per_atom": 42, "magnetic_order": "antiferromagnetic", "kind_of_order_is_decided_in_this_method": false}, "notes_on_the_results": {"notes": ["Its energy isn't settled. It changes the moments of atoms over 5.3 Å away by up to 0.5 μB, so the supercell has left the crystal's magnetic state. In a supercell of 76 atoms that repeats every 10.8 Å, the calculation gave 1.68 eV for the vacancy on S2, against orthorhombic S₈ (space group Fddd). The cell's net moment changed by 1.81 μB. A lone vacancy's energy in this crystal may be very different, so nothing here counts as a value. A learned potential (PET-OMat) gave DFT its first guess.", "The remaining notes are on the crystal's structure and ground state.", "The magnetic order is undecided, since the lowest states are too close to rank with confidence. DFT often gives a metal weak moments that the real one lacks, so this one's may not be real."]}, "run_times": {"this_property": ["The learned potential PET-OMat, relaxations of a supercell with a vacancy (75 atoms, 2 defect positions): 49 s on 16 vCPUs (AMD EPYC).", "r²SCAN relaxation in a fixed cell, 4 runs (3×3×3 k-mesh, spin-polarised): from 2.9 min (75 atoms, 5 steps) to 20 min (76 atoms, 5 steps) on 16 vCPUs, summing to 41 min.", "r²SCAN single point, 4 runs (spin-polarised): from 1.7 min (75 atoms, 3×3×3 k-mesh) to 9.7 min (75 atoms, 160 k-points) on 16 vCPUs, summing to 15 min.", "r²SCAN single point (19 atoms, 108 k-points, spin-polarised): 82 s on 4 vCPUs (Intel Xeon).", "Together these used 15 vCPU-hours.", "Its runs, timed or not, include those on the perfect crystal, but not any shared ones behind its element's energy."]}}